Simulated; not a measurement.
{"formula": "K2ZnGeO4", "space_group": "Pca2_1", "property": "Bader charges", "method": {"name": "r²SCAN, with Bader's analysis of the density", "program": "our DFT code", "known_error": "In our tests on over 100 crystals, our DFT code's and VASP's mean charges of an element differed by 0.01 e in the median, and by about 0.3 e at most, in perchlorates, where our DFT code's match a calculation with all the electrons."}, "notes": ["A Bader charge is not an oxidation state: in a salt it's usually smaller, and in an alloy it also counts how the atoms share the space.", "Our own script averages the atoms' charges, and gives any maximum of the density on a bond between two like atoms of a non-metal or metalloid to those atoms.", "The remaining notes are on the crystal's structure and ground state.", "The gap in r²SCAN is typically 20 to 30% too narrow, by our tests."], "values": {"mean_charges_e": {"K": 0.85, "Zn": 1.31, "Ge": 2.4, "O": -1.35}, "mean_basin_volumes_Å3": {"K": 18.6, "Zn": 11.0, "Ge": 8.0, "O": 16.3}}, "structure": {"cell": {"a": 11.063, "b": 5.513, "c": 15.9}, "sites": [["K", "4a", 0.0171, 0.0078, 0], ["K", "4a", 0.0191, 0.5052, 0.3776], ["K", "4a", 0.2321, 0.0542, 0.6238], ["K", "4a", 0.2356, 0.5541, 0.7573], ["Zn", "4a", 0.0092, 0.0111, 0.2504], ["Zn", "4a", 0.2391, 0.5379, 0.5038], ["Ge", "4a", 0.009, 0.5132, 0.1283], ["Ge", "4a", 0.235, 0.0351, 0.8741], ["O", "4a", 0.0151, 0.7972, 0.6482], ["O", "4a", 0.0272, 0.3253, 0.7207], ["O", "4a", 0.084, 0.4025, 0.5431], ["O", "4a", 0.0988, 0.8957, 0.8424], ["O", "4a", 0.1604, 0.584, 0.1028], ["O", "4a", 0.1751, 0.0842, 0.2846], ["O", "4a", 0.195, 0.8434, 0.448], ["O", "4a", 0.1965, 0.3152, 0.92]], "relaxed_in": "r²SCAN", "starting_structure": "a calculated one from the Materials Project"}, "ground_state": {"method": "r²SCAN", "program": "our DFT code", "energy_above_hull_meV_per_atom": 0, "magnetic_order": "none"}, "run_times": {"this_property": ["Our DFT code, r²SCAN single point with Bader charges (64 atoms, 48 k-points): 2.3 min on 16 vCPUs (Intel Xeon)."]}}